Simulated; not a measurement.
{"formula": "TlLuBeF6", "space_group": "P2_1/m", "property": "spin–orbit splittings at the band edges", "method": {"name": "r²SCAN with spin–orbit coupling", "program": "dft", "known_error": "In our tests on 11 semiconductors with no atom heavier than tellurium, r²SCAN's split-off energies were typically 5% under the measured ones (in Carrier and Wei, arXiv:cond-mat/0403409), while its gaps are usually too narrow, and its spin splittings have had only one test against measurement (Sakano et al., arXiv:1205.3005)."}, "notes": ["The bands, and so the gap, were made self-consistent with spin–orbit coupling, with no atom moved.", "The crystal has an inversion, which with time reversal keeps every level twofold, so no band's spins are split.", "r²SCAN puts lutetium's filled 4f level too high, so it may form the valence top here or mix into it, where a real crystal's doesn't.", "Coordinates of k are in the reciprocal axes of the conventional cell.", "The remaining notes are on the crystal's structure and ground state.", "Without spin–orbit coupling, the gap in r²SCAN of a halide of Tl or Pb is typically about 10% too narrow.", "With spin–orbit coupling a gap in r²SCAN is usually too narrow, so it needn't be nearer the real one than the gap without."], "values": {"r²SCAN_gap_without_the_coupling_eV": 5.87, "r²SCAN_gap_with_the_coupling_eV": 5.47, "valence_top_at": "near k = (0.54, 0.46, −0.29)", "conduction_bottom_at": "near k = (0, 0.42, 0.5)", "valence_spin_splitting_meV": 0, "valence_spin_splitting_coefficient_α_eV_Å": 0, "conduction_spin_splitting_meV": 0, "conduction_spin_splitting_coefficient_α_eV_Å": 0}, "structure": {"cell": {"a": 6.428, "b": 5.76, "c": 7.152, "beta": 114.15}, "sites": [["Tl", "2e", 0.0812, 0.25, 0.206], ["Lu", "2e", 0.3929, 0.25, 0.8191], ["Be", "2e", 0.7691, 0.25, 0.5366], ["F", "2e", 0.0041, 0.25, 0.7255], ["F", "2e", 0.5809, 0.25, 0.6163], ["F", "4f", 0.2476, 0.5335, 0.5977], ["F", "4f", 0.3227, 0.5015, 0.0256]], "relaxed_in": "r²SCAN", "starting_structure": "a guess, made by putting other elements into another crystal's structure, and relaxing or resizing it with learned potentials"}, "ground_state": {"method": "r²SCAN", "program": "dft", "energy_above_hull_meV_per_atom": 0, "magnetic_order": "none"}, "notes_on_the_results": {"notes": ["Without the coupling, neither edge is a threefold level that lies clear of the other bands, so no split-off energy is given."]}, "run_times": {"this_property": ["r²SCAN+SOC single point with band energies (18 atoms, 36 k-points, with a search for the band edges over many further k-points): 22 s on 16 vCPUs (Intel Xeon)."]}}